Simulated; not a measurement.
{"formula": "Y6SiP2Te3", "space_group": "C2/m", "property": "plasma frequency and Fermi velocity", "method": {"name": "r²SCAN+rVV10", "program": "The DFT code and BoltzTraP2 26.3.1", "known_error": "In our tests on 28 metals, its plasma frequencies missed the measured ones by 13% in the median and were mostly too high, most of all in the magnets Fe and FeSn, at 1.7 and 2.6 times the measured."}, "notes": ["BoltzTraP2 interpolated the bands from 557 irreducible k-points. The sums over the Fermi surface are at 300 K, without spin–orbit coupling. The plasma frequency is Drude's, unscreened. All electrons are taken to have one mean free path λ, which isn't calculated. Correlations that make electrons heavier are left out."], "structure": {"cell": {"a": 18.454, "b": 4.149, "c": 8.499, "beta": 105.24}, "sites": [["Y", "4i", 0.159, 0, 0.1039], ["Y", "4i", 0.175, 0, 0.5633], ["Y", "4i", 0.4923, 0, 0.7676], ["Si", "2a", 0, 0, 0], ["P", "4i", 0.3324, 0, 0.6647], ["Te", "2c", 0, 0, 0.5], ["Te", "4i", 0.3327, 0, 0.1674]], "relaxed_in": "r²SCAN+rVV10", "starting_structure": "a calculated one from the Alexandria database"}, "values": {"plasma_frequency_eV": 3.63, "rms_fermi_velocity_1e5_m_per_s": 6.56, "resistivity_times_mean_free_path_1e-16_ohm_m2": 25.4, "lowest_plasma_frequency_eV": 2.67, "highest_plasma_frequency_eV": 4.13, "resistivity_times_mean_free_path_along_best_axis_1e-16_ohm_m2": 19.6, "resistivity_times_mean_free_path_along_worst_axis_1e-16_ohm_m2": 43.6}, "ground_state": {"method": "r²SCAN+rVV10", "program": "dft", "energy_above_hull_meV_per_atom": 7, "magnetic_order": "none"}, "notes_on_the_results": {"notes": ["The plasma frequency is 4.13 eV along b, 3.91 at 20° from [101] and 2.67 at 22° from [10−1], with a root mean square of 3.63. On their own k-mesh, these sums have 0.31 states per eV and atom at the Fermi level.", "The resistivity times λ is 19.6 × 10⁻¹⁶ Ω m² along b, 22.6 at 22° from [101] and 43.6 at 20° from [10−1], with a harmonic mean of 25.4."]}, "run_times": {"this_property": ["r²SCAN+rVV10 single point with band energies, 5 runs (12 atoms, 160 k-points): from 13 s (bands at 85 k-points) to 23 s (bands at 320 k-points) on 16 vCPUs (AMD EPYC), summing to 91 s.", "BoltzTraP2, band interpolation and Boltzmann transport, 3 runs (12 atoms, 3 bands): from 3 s (85 irreducible k-points) to 3 s (557 irreducible k-points) on 4 vCPUs (AMD EPYC), summing to 9 s.", "Together these used 25 vCPU-minutes."]}}